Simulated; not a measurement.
{"material": "AgMg(110) on Ti-ended Ti₂SC(0001) (211 MAX structure)", "family": "metal films on conducting carbides and nitrides", "design": {"metal": "AgMg(110)", "substrate": "Ti2SC(0001):Ti"}, "interface": "AgMg(110) on Ti-ended Ti₂SC(0001) (211 MAX structure)", "metal_structure": "caesium chloride", "model": "A clean film on a clean face, at 0 K. It is strained to a common cell with at least six of its atoms to a layer, and never to a smaller one or a multiple of that, even where the two lattices match, so it usually meets the face at many different sites. The work of adhesion is the work to part them, or twice the metal's surface energy if that is less. The contact angle follows from it by the Young–Dupré equation.", "method": "r²SCAN+rVV10 with PAW at 450 eV, in the DFT code. The learned potential PET-MAD searched for the face's reconstruction and the film's placing, and DFT relaxed the lowest that it found, with the ceramic's lower half held and the film's outer layers rigid. There is no dipole correction. Each material's crystal and surface energy, and an insulator's band edges, were calculated once beforehand, and aren't among this design's timed runs.", "check_against_measurements": {"summary": "The work of adhesion was compared with published wetting, mostly read at second hand (Samsonov 1980, Xiao 1996, Nicholas 1998, Frage 2002, and others). Nearly all is of liquid drops, whose works were divided by 0.78, the median ratio of the liquids' measured tensions to the calculated surface energies. Only six pairs on these crystals were scored, too few for a verdict. Changes between Ag, Cu, Co and Ni on TiN were 0.89 J/m² off, against 1.68 for predicting none. The one change of substrate was 2.7 J/m² off, against a single doubtful angle for Co on ZrN, so the least change is supported only for a change of metal. On TiN and TiC, Ag, Cu, Co and Sn came out 0.5 to 1.2 J/m² too high. Pairs that reacted in the laboratory or were disputed were left out, though some are allowed here, such as Co on TiC. The angle was not scored, and the height is unchecked. Those six are all on the rock salt structure. Two that were found later, Cu on Mo₂C and Ag on Ti₂SnC, were missed by 0.1 and 0.2 J/m². The second was calculated to wet fully, so its value is just twice silver's surface energy. The other structures are unchecked, as are films of Sb, Bi and compounds.", "properties": {"work of adhesion": {"bar": "missed, with an error in a change of 1.30 J/m² where at most 0.45 was allowed, on 4 independent changes where 8 were needed", "least_change_taken_as_resolved": "1.5 J/m²"}}}, "warnings": ["This face's ending names its highest atoms, or an ionic crystal's highest cation, which needn't make up its whole outer plane.", "The film is perfectly ordered, and none of its elements is let gather at a face. Its contact angle is only formal."], "work_of_adhesion_J_per_m2": 2.18, "work_to_part_J_per_m2": 2.94, "work_to_part_before_sides_relax_J_per_m2": 3.11, "work_to_part_by_PET_MAD_J_per_m2": 2.7, "given_back_as_sides_relax_J_per_m2": {"film": 0.15, "ceramic": 0.02}, "contact_angle_degrees": 0, "metal_surface_energy_J_per_m2": 1.09, "ceramic_surface_energy_mean_of_both_faces_J_per_m2": 2.76, "first_layer_above_highest_ceramic_atom_angstrom": 2.51, "first_layer_to_nearest_ceramic_atom": {"Ag–S": {"least_angstrom": 6.45, "mean_angstrom": 6.46, "film_atoms": 6, "film_atoms_near_the_least": 6, "near_means_within_angstrom": 0.35}, "Ag–Ti": {"least_angstrom": 2.71, "mean_angstrom": 2.77, "film_atoms": 6, "film_atoms_near_the_least": 6, "near_means_within_angstrom": 0.35}, "Ag–C": {"least_angstrom": 3.45, "mean_angstrom": 3.68, "film_atoms": 6, "film_atoms_near_the_least": 5, "near_means_within_angstrom": 0.35}, "Mg–S": {"least_angstrom": 6.59, "mean_angstrom": 6.63, "film_atoms": 6, "film_atoms_near_the_least": 6, "near_means_within_angstrom": 0.35}, "Mg–Ti": {"least_angstrom": 2.88, "mean_angstrom": 2.97, "film_atoms": 6, "film_atoms_near_the_least": 6, "near_means_within_angstrom": 0.35}, "Mg–C": {"least_angstrom": 3.62, "mean_angstrom": 3.82, "film_atoms": 6, "film_atoms_near_the_least": 5, "near_means_within_angstrom": 0.35}}, "in_the_top_angstrom_of_a_cell_of_the_bare_face": "1 Ti", "area_angstrom2": 88.4, "film_principal_strains": [-0.008, -0.028], "angle_as_laid_between_film_shortest_in_plane_bond_and_face_shortest_repeat_degrees": 19.1, "k_mesh": [5, 2, 1], "crystals": ["Ti₂SC is indexed in P63/mmc, with a = 3.195 Å, c = 11.201 Å, as DFT relaxed it. It started from the Crystallography Open Database's entry 9008971, which PET-MAD relaxed first.", "AgMg is indexed in Pm-3m, with a = 3.288 Å, as DFT relaxed it. It started from the Crystallography Open Database's entry 1509456, which PET-MAD relaxed first."], "structure_relaxed_by_PET_MAD": {"cell_angstrom": [[-4.793, 2.767, 0.0], [-7.989, -13.837, 0.0], [0.0, 0.0, 30.101]], "elements": ["S", "S", "S", "S", "S", "S", "S", "S", "S", "S", "Ti", "Ti", "Ti", "Ti", "Ti", "Ti", "Ti", "Ti", "Ti", "Ti", "C", "C", "C", "C", "C", "C", "C", "C", "C", "C", "Ti", "Ti", "Ti", "Ti", "Ti", "Ti", "Ti", "Ti", "Ti", "Ti", "S", "S", "S", "S", "S", "S", "S", "S", "S", "S", "Ti", "Ti", "Ti", "Ti", "Ti", "Ti", "Ti", "Ti", "Ti", "Ti", "C", "C", "C", "C", "C", "C", "C", "C", "C", "C", "Ti", "Ti", "Ti", "Ti", "Ti", "Ti", "Ti", "Ti", "Ti", "Ti", "Mg", "Mg", "Mg", "Mg", "Mg", "Mg", "Ag", "Ag", "Ag", "Ag", "Ag", "Ag", "Mg", "Mg", "Mg", "Mg", "Mg", "Mg", "Ag", "Ag", "Ag", "Ag", "Ag", "Ag", "Mg", "Mg", "Mg", "Mg", "Mg", "Mg", "Ag", "Ag", "Ag", "Ag", "Ag", "Ag", "Mg", "Mg", "Mg", "Mg", "Mg", "Mg", "Ag", "Ag", "Ag", "Ag", "Ag", "Ag"], "positions_angstrom": [[-7.989, -10.147, 5.5], [-11.184, -10.147, 5.5], [-6.391, -7.38, 5.5], [-9.587, -7.38, 5.5], [-4.794, -4.612, 5.5], [-7.989, -4.612, 5.5], [-3.196, -1.845, 5.5], [-6.391, -1.845, 5.5], [-1.598, 0.922, 5.5], [-4.794, 0.922, 5.5], [-9.587, -9.224, 7.004], [-7.99, -11.992, 7.004], [-7.99, -6.457, 7.004], [-6.392, -9.224, 7.004], [-6.392, -3.69, 7.004], [-4.794, -6.457, 7.004], [-4.794, -0.922, 7.004], [-3.196, -3.69, 7.004], [-3.196, 1.845, 7.004], [-1.599, -0.922, 7.004], [-6.391, -11.069, 8.258], [-9.587, -11.069, 8.258], [-4.794, -8.302, 8.258], [-7.989, -8.302, 8.258], [-3.196, -5.534, 8.258], [-6.391, -5.534, 8.258], [-1.598, -2.767, 8.258], [-4.794, -2.767, 8.258], [-0.0, 0.0, 8.258], [-3.196, 0.0, 8.258], [-7.989, -10.147, 9.351], [-11.184, -10.147, 9.351], [-6.391, -7.38, 9.351], [-9.586, -7.38, 9.351], [-4.793, -4.612, 9.351], [-7.989, -4.612, 9.351], [-3.195, -1.845, 9.351], [-6.391, -1.845, 9.351], [-1.598, 0.922, 9.351], [-4.793, 0.922, 9.351], [-9.589, -9.225, 11.052], [-7.996, -11.991, 11.05], [-7.985, -6.46, 11.056], [-6.387, -9.225, 11.054], [-6.391, -3.691, 11.057], [-4.791, -6.458, 11.059], [-4.794, -0.922, 11.059], [-3.197, -3.689, 11.059], [-3.204, 1.846, 11.053], [-1.603, -0.924, 11.058], [-7.988, -10.14, 12.744], [-11.199, -10.133, 12.742], [-6.384, -7.379, 12.755], [-9.579, -7.394, 12.746], [-4.795, -4.612, 12.757], [-7.984, -4.616, 12.758], [-3.2, -1.841, 12.758], [-6.394, -1.843, 12.756], [-1.617, 0.921, 12.75], [-4.797, 0.929, 12.762], [-11.19, -8.307, 13.888], [-9.597, -11.051, 13.856], [-9.569, -5.531, 13.892], [-7.978, -8.328, 13.894], [-7.988, -2.762, 13.893], [-6.396, -5.542, 13.913], [-6.387, -0.006, 13.898], [-4.801, -2.768, 13.902], [-4.826, 2.776, 13.892], [-3.201, 0.026, 13.911], [-9.596, -9.229, 14.984], [-8.032, -11.976, 14.938], [-8.007, -6.52, 14.955], [-6.336, -9.244, 14.94], [-6.404, -3.696, 14.969], [-4.783, -6.436, 14.978], [-4.774, -0.931, 14.972], [-3.2, -3.686, 14.971], [-3.199, 1.924, 14.952], [-1.64, -0.942, 14.978], [-7.896, -2.686, 17.541], [-16.066, -13.101, 17.536], [-7.598, -5.573, 17.643], [-11.501, -9.516, 17.526], [-12.45, -6.32, 17.538], [-11.577, -12.974, 17.621], [-10.316, -4.551, 17.462], [-10.079, -1.168, 17.459], [-9.755, -7.363, 17.357], [-13.678, -11.247, 17.489], [-14.179, -8.437, 17.368], [-13.88, -14.662, 17.475], [-10.122, -2.825, 19.873], [-5.589, -2.367, 19.886], [-9.89, -6.037, 19.909], [-14.092, -9.749, 19.914], [-9.589, -9.279, 19.924], [-13.849, -12.974, 19.875], [-7.718, -4.178, 20.019], [-7.988, -0.981, 19.853], [-12.285, -4.643, 19.873], [-11.7, -11.146, 19.877], [-11.987, -7.903, 19.872], [-16.252, -11.61, 20.01], [-7.857, -2.591, 22.276], [-16.112, -13.199, 22.276], [-7.591, -5.82, 22.276], [-11.852, -9.509, 22.276], [-12.118, -6.281, 22.276], [-11.585, -12.738, 22.276], [-9.988, -4.436, 22.276], [-10.254, -1.207, 22.276], [-9.721, -7.665, 22.276], [-13.982, -11.354, 22.276], [-14.248, -8.126, 22.276], [-13.716, -14.583, 22.276], [-10.121, -2.822, 24.6], [-5.594, -2.36, 24.6], [-9.854, -6.05, 24.6], [-14.115, -9.74, 24.6], [-9.588, -9.279, 24.6], [-13.849, -12.969, 24.6], [-7.724, -4.205, 24.6], [-7.99, -0.977, 24.6], [-12.251, -4.667, 24.6], [-11.718, -11.124, 24.6], [-11.985, -7.895, 24.6], [-16.245, -11.585, 24.6]]}, "structure_relaxed_by_DFT": {"cell_angstrom": [[-4.793, 2.767, 0.0], [-7.989, -13.837, 0.0], [0.0, 0.0, 30.101]], "elements": ["S", "S", "S", "S", "S", "S", "S", "S", "S", "S", "Ti", "Ti", "Ti", "Ti", "Ti", "Ti", "Ti", "Ti", "Ti", "Ti", "C", "C", "C", "C", "C", "C", "C", "C", "C", "C", "Ti", "Ti", "Ti", "Ti", "Ti", "Ti", "Ti", "Ti", "Ti", "Ti", "S", "S", "S", "S", "S", "S", "S", "S", "S", "S", "Ti", "Ti", "Ti", "Ti", "Ti", "Ti", "Ti", "Ti", "Ti", "Ti", "C", "C", "C", "C", "C", "C", "C", "C", "C", "C", "Ti", "Ti", "Ti", "Ti", "Ti", "Ti", "Ti", "Ti", "Ti", "Ti", "Mg", "Mg", "Mg", "Mg", "Mg", "Mg", "Ag", "Ag", "Ag", "Ag", "Ag", "Ag", "Mg", "Mg", "Mg", "Mg", "Mg", "Mg", "Ag", "Ag", "Ag", "Ag", "Ag", "Ag", "Mg", "Mg", "Mg", "Mg", "Mg", "Mg", "Ag", "Ag", "Ag", "Ag", "Ag", "Ag", "Mg", "Mg", "Mg", "Mg", "Mg", "Mg", "Ag", "Ag", "Ag", "Ag", "Ag", "Ag"], "positions_angstrom": [[-7.989, -10.147, 5.5], [-11.184, -10.147, 5.5], [-6.391, -7.38, 5.5], [-9.587, -7.38, 5.5], [-4.794, -4.612, 5.5], [-7.989, -4.612, 5.5], [-3.196, -1.845, 5.5], [-6.391, -1.845, 5.5], [-1.598, 0.922, 5.5], [-4.794, 0.922, 5.5], [-9.587, -9.224, 7.004], [-7.99, -11.992, 7.004], [-7.99, -6.457, 7.004], [-6.392, -9.224, 7.004], [-6.392, -3.69, 7.004], [-4.794, -6.457, 7.004], [-4.794, -0.922, 7.004], [-3.196, -3.69, 7.004], [-3.196, 1.845, 7.004], [-1.599, -0.922, 7.004], [-6.391, -11.069, 8.258], [-9.587, -11.069, 8.258], [-4.794, -8.302, 8.258], [-7.989, -8.302, 8.258], [-3.196, -5.534, 8.258], [-6.391, -5.534, 8.258], [-1.598, -2.767, 8.258], [-4.794, -2.767, 8.258], [-0.0, 0.0, 8.258], [-3.196, 0.0, 8.258], [-7.989, -10.147, 9.351], [-11.184, -10.147, 9.351], [-6.391, -7.38, 9.351], [-9.586, -7.38, 9.351], [-4.793, -4.612, 9.351], [-7.989, -4.612, 9.351], [-3.195, -1.845, 9.351], [-6.391, -1.845, 9.351], [-1.598, 0.922, 9.351], [-4.793, 0.922, 9.351], [-9.589, -9.223, 11.048], [-7.993, -11.992, 11.041], [-7.985, -6.457, 11.052], [-6.388, -9.223, 11.046], [-6.391, -3.69, 11.053], [-4.791, -6.457, 11.054], [-4.792, -0.922, 11.055], [-3.198, -3.688, 11.058], [-3.202, 1.844, 11.047], [-1.601, -0.924, 11.053], [-7.99, -10.14, 12.728], [-11.193, -10.138, 12.725], [-6.382, -7.379, 12.741], [-9.581, -7.389, 12.726], [-4.794, -4.613, 12.745], [-7.985, -4.615, 12.748], [-3.195, -1.844, 12.742], [-6.394, -1.843, 12.746], [-1.611, 0.916, 12.738], [-4.794, 0.926, 12.75], [-11.189, -8.305, 13.862], [-9.591, -11.058, 13.845], [-9.575, -5.533, 13.878], [-7.98, -8.324, 13.876], [-7.988, -2.761, 13.889], [-6.397, -5.545, 13.897], [-6.384, -0.009, 13.885], [-4.798, -2.77, 13.885], [-4.817, 2.772, 13.879], [-3.195, 0.02, 13.898], [-9.598, -9.226, 14.943], [-8.017, -11.98, 14.903], [-8.013, -6.52, 14.926], [-6.346, -9.243, 14.912], [-6.402, -3.697, 14.934], [-4.787, -6.438, 14.95], [-4.77, -0.93, 14.937], [-3.199, -3.683, 14.948], [-3.193, 1.918, 14.924], [-1.628, -0.95, 14.952], [-7.894, -2.707, 17.506], [-16.072, -13.087, 17.507], [-7.559, -5.608, 17.619], [-11.498, -9.525, 17.497], [-12.457, -6.296, 17.51], [-11.621, -12.948, 17.602], [-10.267, -4.586, 17.417], [-10.058, -1.167, 17.41], [-9.772, -7.364, 17.288], [-13.712, -11.21, 17.448], [-14.177, -8.434, 17.286], [-13.912, -14.672, 17.412], [-10.117, -2.83, 19.817], [-5.586, -2.368, 19.823], [-9.865, -6.057, 19.856], [-14.108, -9.734, 19.858], [-9.584, -9.283, 19.869], [-13.847, -12.976, 19.814], [-7.715, -4.174, 19.96], [-7.985, -0.982, 19.841], [-12.259, -4.66, 19.855], [-11.715, -11.135, 19.856], [-11.978, -7.908, 19.824], [-16.244, -11.62, 19.953], [-7.858, -2.594, 22.22], [-16.112, -13.202, 22.22], [-7.591, -5.823, 22.22], [-11.852, -9.513, 22.22], [-12.118, -6.284, 22.22], [-11.586, -12.741, 22.22], [-9.988, -4.439, 22.22], [-10.254, -1.211, 22.22], [-9.722, -7.668, 22.22], [-13.982, -11.358, 22.22], [-14.248, -8.129, 22.22], [-13.716, -14.586, 22.22], [-10.121, -2.825, 24.544], [-5.594, -2.364, 24.544], [-9.855, -6.054, 24.544], [-14.115, -9.743, 24.544], [-9.588, -9.282, 24.544], [-13.849, -12.972, 24.544], [-7.724, -4.209, 24.544], [-7.991, -0.98, 24.544], [-12.251, -4.67, 24.544], [-11.719, -11.127, 24.544], [-11.985, -7.898, 24.544], [-16.246, -11.588, 24.544]]}, "work_of_adhesion_is_capped": "The calculated work to part is larger than the metal's own work of cohesion, so the work of adhesion is the latter. The work to part is the interface's, and a margin of under about 0.1 J/m² doesn't settle which would break first.", "run_times": ["search of a film's placings with PET-MAD (128 atoms): 72 s on 16 vCPUs (AMD EPYC).", "r²SCAN+rVV10 relaxation of a slab, 5 runs (48 to 128 atoms): 30 to 480 s each on 16 vCPUs (AMD EPYC, Intel Xeon)."]}